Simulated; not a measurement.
{"formula": "AgCd2AlO4", "space_group": "I-42m", "property": "point defect", "of": {"defect": "Ag on Cd's site"}, "method": {"name": "DD-RSH-CAM supercell at one k-point, with the atoms held where r²SCAN left them after a search in PBEsol, and corrected for its size", "program": "VASP 6.6.1, with our DFT code for the band gap and the permittivities, and pydefect 0.10.1 for the correction"}, "notes": ["Charges from +1 to −3 were calculated, in a supercell of 64 atoms whose images lie 10.2 Å apart. There, at one mean-value k-point, away from Γ, VASP relaxed 18 defect structures with PBEsol, and then, with r²SCAN, the best at each charge that the defect held. A relaxation stops, often at its first step in the second functional, once it is predicted to gain under 4 meV more in the first or 8 meV in the second, and that gain is counted. One that runs out of steps may have up to 50 meV left. The size correction (after Kumagai and Oba) uses a static permittivity of 9.7 to 19.1 by axis.", "VASP then ran DD-RSH-CAM on four of the defect's structures and on the perfect cell, with the atoms held. Those are the states that were stable in r²SCAN or might become so, with any other spin that lay lowest in PBEsol but that neither of the two could hold, and the hybrid hasn't tested any other charge. The valence-band top is the perfect cell's highest level, moved by r²SCAN's step from its k-point to the true top, and the gap of 2.5 eV is DD-RSH-CAM's by our DFT code. DD-RSH-CAM's share of exact exchange falls from 100% at short range to 21% at long range, which is the inverse of the crystal's electronic permittivity, and is half way between at 0.4 Å.", "Where Ag has a partly filled d or f shell, its levels are less sure, since its structures and spins come from semilocal functionals, and a hybrid too can misplace such a shell.", "Each charge's spin was chosen at a k-point that splits degenerate levels, and in PBEsol unless another came close there, so a higher one may be the true one. Only the nearest neighbours are listed, so longer bonds may be left out.", "In our tests on nine oxides of Zn, Cd or main-group metals, DD-RSH-CAM's gap was always wider than the measured one, by 0.7 eV on average. So this gap may be too wide, and levels may lie nearer one edge or both than is given.", "The remaining notes are on the crystal's structure and ground state.", "r²SCAN puts Cu's and Ag's filled d levels too high, so such a compound's gap is typically 0.8 to 1.5 eV too narrow, and can close."], "caution": "Some of these results are doubtful; see the notes after them.", "values": {"host_band_gap_eV": 2.46, "stable_charges": [1, 0, -1], "further_charges_may_be_stable": true, "transition_levels": [{"charges": "+1/0", "above_valence_band_eV": 0.36, "below_conduction_band_eV": 2.1}, {"charges": "0/-1", "above_valence_band_eV": 1.34, "below_conduction_band_eV": 1.11}]}, "structure": {"cell": {"a": 5.116, "c": 8.756}, "sites": [["Ag", "2a", 0, 0, 0], ["Cd", "4d", 0, 0.5, 0.25], ["Al", "2b", 0, 0, 0.5], ["O", "8i", 0.2011, 0.2011, 0.3854]], "relaxed_in": "r²SCAN", "starting_structure": "a calculated one from the Alexandria database"}, "ground_state": {"method": "r²SCAN", "program": "our DFT code", "energy_above_hull_meV_per_atom": 93, "magnetic_order": "none"}, "notes_on_the_results": {"notes": ["As the Fermi level rises through the gap, the defect's charge goes from +1 to 0, then −1. (+1/0) lies 0.36 eV above the valence-band top and 2.10 eV below the conduction-band bottom. (0/−1) lies 1.34 eV above the valence-band top and 1.11 eV below the conduction-band bottom.", "Counting from the valence-band top, the study from r²SCAN's energies, in HSE06's gap of 1.4 eV, has (0/−1) at 0.95 eV. That puts (0/−1) 0.41 eV below HSE06's conduction-band bottom. That study's energy at a charge of 0 isn't plain r²SCAN's, whose self-interaction tends to spread a carrier. The trapped hole's energy is taken from its orbital, as calculated in the same structure without that carrier.", "At a charge of −1, it has 4 O at 2.32 to 2.35 Å, where Cd had 4 O at 2.19 Å. At a charge of 0, with one unpaired electron and 63% of the atoms' spin on one Ag and one O, it has 4 O at 2.16 to 2.40 Å, where Cd had 4 O at 2.19 Å. At a charge of +1, with two unpaired electrons and 54% of the atoms' spin on two O and one Ag, it has 4 O at 2.22 to 2.28 Å, where Cd had 4 O at 2.19 Å.", "At a charge of +1, DD-RSH-CAM leaves a force of 1.5 eV/Å, net of any in the perfect cell, on an atom, so that state might gain up to some tenths of an eV by relaxing. With self-interaction taken out, the study in r²SCAN traps a hole 0.95 eV from the valence-band top, at a charge of 0. Methods can differ by half an eV or more on such a carrier, even on one structure.", "No starting structure put a second hole into the first one's distortion, so a state with two may lie lower than any here, which would deepen its level or add one."], "on_the_method": {"known_error": "This sort of defect wasn't checked systematically, but donors' levels deeper than 0.1 eV were 0.4 eV from measured ones on average, and anion vacancies' 0.2 eV."}}, "run_times": {"this_property": ["Our DFT code, r²SCAN DFPT permittivity and Born charges with their ground state (8 atoms, 300 k-points, 9×9×9 k-mesh for the density and further k-points of its own for the field's response): 65 s on 16 vCPUs (AMD EPYC).", "Our DFT code, RPA@r²SCAN dielectric matrix at one q-point with its ground state (8 atoms, 9 k-points, 1,028 empty bands, 150 eV screening cutoff): 25 s on 16 vCPUs (AMD EPYC).", "Our DFT code, DD-RSH-CAM single point (8 atoms, 147 k-points): 23 min on 16 vCPUs (AMD EPYC).", "Our DFT code, DD-RSH-CAM's screened stand-in single point with band energies (8 atoms, 147 k-points, bands at 2 k-points): 17 min on 16 vCPUs (AMD EPYC).", "Our DFT code, r²SCAN single point (8 atoms, 75 k-points): 6 s on 4 vCPUs (AMD EPYC).", "Our DFT code, HSE06 single point with band energies (8 atoms, 147 k-points, bands at 2 k-points): 8.9 min on 16 vCPUs (AMD EPYC).", "Our DFT code, r²SCAN single point with band energies (8 atoms, 6×6×6 k-mesh, bands at 4 k-points): 7 s on 4 vCPUs (AMD EPYC).", "Our DFT code, r²SCAN DFPT Γ-point phonons, permittivity and Born charges with their ground state (8 atoms, 300 k-points, 9×9×9 k-mesh for the density and further k-points of its own for the field's response): 67 s on 16 vCPUs (AMD EPYC).", "Our DFT code, r²SCAN DFPT Γ-point phonons with their ground state (8 atoms, 12×12×12 k-mesh): 79 s on 16 vCPUs (AMD EPYC).", "pydefect, finite-size charge corrections, 27 runs: 2 to 3 s each on 4 vCPUs (AMD EPYC), summing to 59 s.", "Its runs, timed or not, include those on the perfect crystal, and the semilocal search for the defect's structures."]}}